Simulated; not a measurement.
{"formula": "Hf4ON", "space_group": "I4_1md", "property": "orbital make-up of the electronic states", "method": {"name": "r²SCAN, with Löwdin's projections of the states", "program": "our DFT code", "known_error": "In our tests on 61 crystals, our DFT code and VASP agreed within 0.05 eV on a centre and 1 point on a share nine times in ten, but another choice of orbitals often changes a share by 10 to 60% of itself, and typically moves a centre by 0.1 eV, or by 0.3 for an early metal's d and 0.7 for a metal's p."}, "notes": ["Our DFT code projects the states on free atoms' orbitals, made orthogonal by Löwdin's method, and our own script averages over energy, so counts and shares are approximate.", "A shell's centre is the mean energy of the middle 80% of its filled states, over all its element's atoms, and its marks are the means around their 10% and 90% points. Its count includes its share of the bonds, so a formally empty shell has one too.", "What a shell has below the lowest energy that is counted, as in the 2s bands of N, O and F, is left out, so its count can be short.", "Energies are from the Fermi level, and states are counted down to −12 eV. A shell may have gaps between its marks, so its centre is a mean and needn't be a level. Weight in a distant band can pull a mark far out, and the centre too.", "Densities of states are of both spins, and are converged to about 5%, except beside narrow peaks and in dips. Those at the Fermi level are averaged over about 0.1 eV, so beside a steep edge they take in its tail.", "The rest of the states lies in shells that aren't named, such as most elements' outer s, or in no orbital, as between the atoms. Most metals' empty p shells aren't projected on, so their neighbours' counts and shares take in part of that weight.", "These states are calculated without spin–orbit coupling, which would split Hf 5d."], "values": {"filled_shells": {"Hf 5d": {"electrons_per_atom": 2.8, "centre_eV": -2.4, "lower_mark_eV": -6.9, "upper_mark_eV": -0.5}, "O 2p": {"electrons_per_atom": 4.8, "centre_eV": -7.64, "lower_mark_eV": -8.4, "upper_mark_eV": -5.5}, "N 2p": {"electrons_per_atom": 4.0, "centre_eV": -5.55, "lower_mark_eV": -6.6, "upper_mark_eV": -3.6}}, "states_at_the_fermi_level_per_eV_per_atom": 0.38, "mean_states_per_eV_per_atom_in_ranges_from_the_fermi_level": {"−1.5 to 0 eV": 0.55, "−0.3 to 0 eV": 0.4, "0 to 0.3 eV": 0.38, "0 to 1.5 eV": 0.51}, "shares_at_the_fermi_level_percent": {"Hf 5d": 80, "N 2p": 5, "O 2p": 4, "the rest": 10}, "states_at_the_fermi_level_per_eV_per_atom_of_its_element": {"Hf 5d": 0.46, "O 2p": 0.095, "N 2p": 0.12}}, "structure": {"cell": {"a": 7.535, "c": 6.496}, "sites": [["Hf", "8b", 0, 0.2077, 0], ["Hf", "8b", 0, 0.2086, 0.4908], ["O", "4a", 0, 0, 0.7452], ["N", "4a", 0, 0, 0.2448]], "relaxed_in": "r²SCAN", "starting_structure": "a calculated one from the Alexandria database"}, "ground_state": {"method": "r²SCAN", "program": "our DFT code", "energy_above_hull_meV_per_atom": 80, "magnetic_order": "none"}, "notes_on_the_results": {"notes": ["Within 1.5 eV of the Fermi level the density of states, per eV and atom and averaged over about 0.1 eV, is highest (1.12) at the lower end of that range. Within 1.5 eV of the Fermi level it is lowest (0.36) at +0.30 eV."]}, "run_times": {"this_property": ["Our DFT code, r²SCAN single point with density of states (12 atoms, 7×7×7 k-mesh, 14×14×14 k-mesh for the density of states): 1.7 min on 16 vCPUs (Intel Xeon)."]}}